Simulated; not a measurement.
{"title": "First ligand exchange, on β-Si₃N₄(0001) with 6.0 NH₂ and 6.0 NH per nm²: Hf(NEt₂)₄ binds at N–H and loses NEt₂ as HNEt₂", "sort": "first ligand exchange", "process": "Steps of this sort occur in a precursor's half-cycle of atomic layer deposition. These molecules and this surface are one of many combinations that were calculated for comparison, and need not be a working process.", "equation": "N–H* + Hf(NEt₂)₄ → N–Hf(NEt₂)₃* + HNEt₂", "notation": "A star marks what is bound to the surface. NEt₂ is diethylamido.", "surface": "β-Si₃N₄(0001) with 6.0 NH₂ and 6.0 NH per nm²", "molecules": ["Hf(NEt₂)₄, tetrakis(diethylamido)hafnium", "HNEt₂, diethylamine"], "series": [{"series": "on several surfaces: Hf(NEt₂)₄ binds at X–H and loses NEt₂ as HNEt₂", "what_changes": "the surface", "here": "β-Si₃N₄(0001) with 6.0 NH₂ and 6.0 NH per nm²"}, {"series": "on β-Si₃N₄(0001) with 6.0 NH₂ and 6.0 NH per nm²: M(NEt₂)₄ binds at N–H and loses NEt₂ as HNEt₂", "what_changes": "the central atom M", "here": "Hf"}, {"series": "on β-Si₃N₄(0001) with 6.0 NH₂ and 6.0 NH per nm²: HfL₄ binds at N–H and loses L as HL", "what_changes": "the ligand L", "here": "NEt₂"}], "method": {"slab": "The slab was cut from the bulk crystal, with five atomic planes. Its lowest layers are held at the bulk's places, and their cut bonds are capped with H. Its top was annealed with the learned potential PET-MAD-S 1.6, and r²SCAN+rVV10 then chose among several forms. The cell has r²SCAN+rVV10's own lattice constants. The crystal's own narrow channels run straight through the slab, to its held back. For this record DFT relaxed all but the 60 held atoms of the slab's 159 (Si₄₅N₆₉H₄₅), in a periodic cell of 13.16 by 13.16 Å at 120° (1.50 nm²) that is 30 Å high.", "dft": "Plane-wave PAW DFT in our DFT code, with a cutoff of 510 eV (around which the plane waves fade out), the Γ point alone, Gaussian smearing of 0.01 eV and a dipole correction. Each gas is one molecule in a box, at the same cutoff. Structures were converged on r²SCAN+rVV10's own forces, to 0.03 eV/Å unless a doubt says otherwise, by our optimiser, in which a learned potential only chooses the next point. Each energy is then a single point with a search for lower electronic states, magnetic ones included. The values in HSE06-D3(BJ), rev-vdW-DF2, RPBE and ωB97M-V are such single points on r²SCAN+rVV10's structures, and not those methods' own minima or saddles. RPBE has no dispersion term, so can put a state that dispersion binds, as it does a large adsorbed molecule, far too high.", "search": "Paths were searched with the potential PET-MAD (PET-MAD-S 1.6, learned from r²SCAN without spin), with D3(BJ) added. From 18 choices of reacting atoms it relaxed 224 poses with the bonds half made, tried to climb from 32 of them to saddles, and drove the bonds from 20 other starts, and found 40 paths, repeats included. The choices were of these sorts: at an NH₂ bonded to one Si, with that group's own hydrogen; at an NH bonded to two Si, with that group's own hydrogen; at an NH₂ bonded to one Si, with the proton of a neighbour, an NH bonded to two Si; at an NH bonded to two Si, with the proton of a neighbour, an NH₂ bonded to one Si; at an NH bonded to two Si, with that group's own hydrogen, from a start that also touches an NH₂ bonded to one Si; at an NH₂ bonded to one Si, with that group's own hydrogen, from a start that also touches an NH bonded to two Si; at an NH₂ bonded to one Si, with that group's own hydrogen, from a start that also touches an NH₂ bonded to one Si. A second learned potential made 192 further searches for saddles and relaxed 200 poses of the adsorbed gas. 9 of the lowest paths were then tried in DFT. The record gives one that runs downhill from the gas if there is one, and otherwise the lowest, preferring those without side reactions. Each saddle has a negative curvature in DFT, and was followed down on both sides. A lower path, or another reaction altogether, may exist. Any barrier between the gas and the path's start wasn't searched for in DFT.", "zero_point_terms": "They are harmonic, from the vibrations of 15 atoms at and around the reacting bonds, with all the others held. Each is for r²SCAN+rVV10's own states, and needn't suit a method whose value is between others. None is given for a value whose free molecule isn't wholly among those atoms.", "warnings": "The optimiser's points go through the program's interface for dynamics, which can warn of a trajectory's energy whenever the search jumps to an unrelated structure. A real change of electronic state at a given structure shows against its single point, and is then listed as a doubt."}, "known_errors": ["This sort of step missed our check against measurements. Against 4 measured apparent activation energies, of silanes with silica's OH and of water with Al–CH₃, with zero-point terms added, r²SCAN+rVV10 was off by 0.27 eV on average (31% of their mean size), and too low in 2. On the same structures the error was 0.26 eV (30%) in HSE06-D3(BJ), 0.28 eV (33%) in rev-vdW-DF2, 0.48 eV (56%) in RPBE. Of 5 differences over 0.3 eV between those cases, r²SCAN+rVV10 had the right sign in 3, and was off by 0.45 eV (55%) on average. One reference was measured in supercritical CO₂, and one is our slope through two measured rates. No barrier of a metal precursor, or on a nitride, was checked. As a rough test of energies, one molecule's ligand exchanges in r²SCAN+rVV10 released this share of a whole cycle's measured heat, which includes the film's condensation: 72% for Al₂O₃.", "In 97 random steps of this kind, searched with one potential, a second search with twice the tries found a path more than 0.1 eV lower, or one with no barrier, in 16, where barriers averaged 0.9 eV. Three slower ones hadn't ended, and neither search can find a mechanism that wasn't among its routes.", "On our structures, mostly of non-metals, VASP's single points repeated 133 of r²SCAN+rVV10's barriers to 0.008 eV on average (1% of their mean size), and 159 reaction energies to 0.012 eV (1%). A finer k-mesh moved such values by under 0.01 eV on average (under 1%), and by 0.17 eV at most.", "Energies are electronic ones, extrapolated to no smearing, with no zero-point, thermal or entropy terms and no spin–orbit coupling. They hold for this slab and coverage, and the slab's size wasn't varied for this case."], "doubts": ["Some of these results are doubtful; see the notes after them."], "reacting_bonds": {"site_and_mechanism": "at an NH₂ bonded to one Si, with that group's own hydrogen", "bonds_to_form": ["H137–N178", "Hf160–N134"], "bonds_to_break": ["N134–H137"], "bonds_free_to_break_or_stay": ["Hf160–N178"]}, "outcome": "One saddle was found on the path.", "values": [{"quantity": "barrier", "definition": "The energy of the saddle less that of the adsorbed complex. The path itself starts 0.29 eV above the latter, and no barrier between those two was calculated.", "eV": {"r²SCAN+rVV10": 1.17, "HSE06-D3(BJ)": 1.19, "rev-vdW-DF2": 1.25, "RPBE": 2.22, "ωB97M-V": 1.21}, "agreement": "The slab's 4 methods with dispersion span 0.08 eV, or 7% of r²SCAN+rVV10's value.", "zero_point_term_to_add_eV": {"r²SCAN+rVV10": -0.1}}, {"quantity": "saddle's energy from the gas", "definition": "The energy of the saddle less that of the reactants apart. It's negative where the saddle lies below the gas's level.", "eV": {"r²SCAN+rVV10": 0.18, "HSE06-D3(BJ)": 0.16, "rev-vdW-DF2": 0.46, "RPBE": 3.0, "ωB97M-V": 0.14}, "agreement": "The slab's 4 methods with dispersion agree on the sign, and span 0.32 eV, or 178% of r²SCAN+rVV10's value. RPBE, without dispersion, has the same sign as r²SCAN+rVV10."}, {"quantity": "reverse barrier", "definition": "The energy of the saddle less that of the path's end.", "eV": {"r²SCAN+rVV10": 0.2, "HSE06-D3(BJ)": 0.23, "rev-vdW-DF2": 0.19, "RPBE": 0.15, "ωB97M-V": 0.34}, "agreement": "The slab's 4 methods with dispersion span 0.15 eV, or 75% of r²SCAN+rVV10's value.", "zero_point_term_to_add_eV": {"r²SCAN+rVV10": -0.14}}, {"quantity": "largest rise", "definition": "Each method's own largest rise from one state to a later one, between the reactants and the products, among the states that it calculated. In r²SCAN+rVV10 it's from the adsorbed complex to the saddle.", "eV": {"r²SCAN+rVV10": 1.17, "HSE06-D3(BJ)": 1.19, "rev-vdW-DF2": 1.25, "RPBE": 3.0, "ωB97M-V": 1.21}, "agreement": "The slab's 4 methods with dispersion span 0.08 eV, or 7% of r²SCAN+rVV10's value.", "zero_point_term_to_add_eV": {"r²SCAN+rVV10": -0.1}}, {"quantity": "adsorption energy", "definition": "The energy of the adsorbed complex less that of the reactants apart. It's negative where the gas binds, before it reacts. Only places near the reacting sites were searched.", "eV": {"r²SCAN+rVV10": -0.99, "HSE06-D3(BJ)": -1.03, "rev-vdW-DF2": -0.8, "RPBE": 0.78, "ωB97M-V": -1.08}, "agreement": "The slab's 4 methods with dispersion agree on the sign, and span 0.28 eV, or 28% of r²SCAN+rVV10's value. RPBE, without dispersion, has the opposite sign to r²SCAN+rVV10."}, {"quantity": "reaction energy", "definition": "The energy of the products apart less that of the reactants apart. It's negative where the step releases energy. The surface after was relaxed from this path's end, and may not be in its lowest form.", "eV": {"r²SCAN+rVV10": -0.57, "HSE06-D3(BJ)": -0.73, "rev-vdW-DF2": -0.39, "RPBE": 0.7, "ωB97M-V": -0.67}, "agreement": "The slab's 4 methods with dispersion agree on the sign, and span 0.34 eV, or 60% of r²SCAN+rVV10's value. RPBE, without dispersion, has the opposite sign to r²SCAN+rVV10."}, {"quantity": "reaction energy to the lowest product found", "definition": "The same equation's energy, to the lowest product of a separate search over sites and conformers, which a learned potential proposed and DFT relaxed. No path to that product was calculated. This case's series take this value. Its route or site, before it relaxed: at an NH₂ bonded to one Si, with that group's own hydrogen, from a start that also touches an NH bonded to two Si. In it N99 is bonded to H132, Si85 and Si72; N151 is bonded to H157, Si91 and Hf160; Hf160 is bonded to N193, N208, N151, N178 and N133. It's the lower of the two in r²SCAN+rVV10, but in RPBE the product of the plain reaction energy lies lower.", "eV": {"r²SCAN+rVV10": -0.68, "HSE06-D3(BJ)": -0.78, "rev-vdW-DF2": -0.45, "RPBE": 1.05, "ωB97M-V": -0.85}, "agreement": "The slab's 4 methods with dispersion agree on the sign, and span 0.40 eV, or 59% of r²SCAN+rVV10's value. RPBE, without dispersion, has the opposite sign to r²SCAN+rVV10."}, {"quantity": "reaction energy before anything leaves", "definition": "The energy of the path's end less that of the reactants apart.", "eV": {"r²SCAN+rVV10": -0.01, "HSE06-D3(BJ)": -0.07, "rev-vdW-DF2": 0.27, "RPBE": 2.85, "ωB97M-V": -0.2}, "agreement": "The slab's 4 methods with dispersion disagree on the sign, and span 0.47 eV."}, {"quantity": "desorption energy of what leaves", "definition": "The energy of the products apart less that of the path's end. It includes the surface's relaxation afterwards, and no barrier to it was searched for.", "eV": {"r²SCAN+rVV10": -0.56, "HSE06-D3(BJ)": -0.67, "rev-vdW-DF2": -0.66, "RPBE": -2.15, "ωB97M-V": -0.47}, "agreement": "The slab's 4 methods with dispersion agree on the sign, and span 0.20 eV, or 36% of r²SCAN+rVV10's value. RPBE, without dispersion, has the same sign as r²SCAN+rVV10."}], "rate_constants": {"about": "log₁₀ of rates in s⁻¹ over one saddle at one site, by harmonic transition-state theory. Each takes its method's energies, and r²SCAN+rVV10's quantum vibrations of the atoms that the zero-point terms cover, with those under 50 cm⁻¹ raised to that. The spread is that of the methods with dispersion. It isn't the whole error, since tunnelling, other paths, anharmonic motion and the other atoms' entropy are left out. None is given where a barrier is too low for the theory, or from a molecule that the method binds by under 3kT. They haven't been checked against measurements, and aren't rates of growth or etching.", "tables": [{"of": "From the adsorbed complex over the saddle. The molecule can desorb instead, so this doesn't rank gases by how readily they react.", "rates": [{"celsius": 100, "log10_per_second": {"r²SCAN+rVV10": -2.0, "HSE06-D3(BJ)": -2.2, "rev-vdW-DF2": -3.1, "RPBE": null, "ωB97M-V": -2.5}, "spread_in_decades": 1.1}, {"celsius": 200, "log10_per_second": {"r²SCAN+rVV10": 1.1, "HSE06-D3(BJ)": 0.9, "rev-vdW-DF2": 0.2, "RPBE": null, "ωB97M-V": 0.6}, "spread_in_decades": 0.9}, {"celsius": 300, "log10_per_second": {"r²SCAN+rVV10": 3.1, "HSE06-D3(BJ)": 2.9, "rev-vdW-DF2": 2.4, "RPBE": null, "ωB97M-V": 2.7}, "spread_in_decades": 0.7}, {"celsius": 400, "log10_per_second": {"r²SCAN+rVV10": 4.5, "HSE06-D3(BJ)": 4.4, "rev-vdW-DF2": 3.9, "RPBE": null, "ωB97M-V": 4.2}, "spread_in_decades": 0.6}]}]}, "states": {"about": "All of these are r²SCAN+rVV10's, unless a key names another method. An atom's number is its place in the cell, and a bonded neighbour is any atom within about 1.3 times the sum of the covalent radii, which at a saddle can be a mere contact. Energies count from the surface before the step, with any arriving gas far away. An imaginary wavenumber is from DFT's curvature along a direction that the optimiser's model gave, so its size is a lower limit. Stiff vibrations are the harmonic ones above 1300 cm⁻¹, of the atoms around the reacting bonds alone. A slab's gap and edges are those of the whole thin slab at its k-points, surface states and underside included, so they aren't the material's own. Where a molecule has no bound empty level, its LUMO is a state of its box. The dipole is the whole cell's, and is positive where its positive end is on top.", "in_order": [{"state": "the surface before the step", "is": "a minimum", "lengths_Å": {"N134–H137": 1.01}, "stiff_vibrations_per_cm": [1536, 3524, 3626], "bonded_neighbours_Å": {"N134": "H140 1.01, H137 1.01, Si86 1.73", "H137": "N134 1.01"}, "bader_charges_e": {"N134": -1.57, "H137": 0.36}, "gap_eV": {"r²SCAN+rVV10": 3.73, "HSE06-D3(BJ)": 4.21}, "band_edges_from_the_vacuum_eV": {"r²SCAN+rVV10": {"highest_filled": -4.25, "lowest_empty": -0.52}, "HSE06-D3(BJ)": {"highest_filled": -4.84, "lowest_empty": -0.63}}, "dipole_e_Å": 0.76}, {"state": "the arriving gas", "is": "a molecule of HfC₁₆H₄₀N₄", "lengths_Å": {"Hf160–N178": 2.04}, "bonded_neighbours_Å": {"Hf160": "N178 2.04, N193 2.04, N163 2.04, N208 2.05, C192 2.83", "N178": "C177 1.46, C179 1.46, Hf160 2.04"}, "bader_charges_e": {"Hf160": 2.4, "N178": -1.26}, "homo_lumo_gap_eV": {"r²SCAN+rVV10": 4.25, "HSE06-D3(BJ)": 4.65}}, {"state": "the adsorbed complex", "is": "a minimum off the path, the lowest that was found with the gas whole, which may lie at another site", "energy_eV": -0.99, "lengths_Å": {"Hf160–N178": 2.05, "H214–H155": 2.15, "C207–H155": 2.6}, "bonded_neighbours_Å": {"H155": "N152 1.01", "Hf160": "N208 2.04, N163 2.04, N178 2.05, N193 2.06, C192 2.82", "N178": "C179 1.46, C177 1.46, Hf160 2.05", "C207": "H215 1.10, H214 1.11, N208 1.45, C206 1.52", "H214": "C207 1.11"}, "bader_charges_e": {"H155": 0.36, "Hf160": 2.4, "N178": -1.26, "C207": 0.41, "H214": -0.06, "sum over the atoms from the gas": -0.02}, "gap_eV": {"r²SCAN+rVV10": 3.61, "HSE06-D3(BJ)": 4.11}, "dipole_e_Å": 0.71}, {"state": "the path's start", "is": "a minimum", "energy_eV": -0.7, "lengths_Å": {"H137–N178": 2.51, "Hf160–N134": 4.08, "N134–H137": 1.01, "Hf160–N178": 2.05}}, {"state": "the saddle", "is": "a saddle", "energy_eV": 0.18, "lengths_Å": {"H137–N178": 1.26, "Hf160–N134": 2.47, "N134–H137": 1.35, "Hf160–N178": 2.28}, "angles_deg": {"N134–H137–N178": 155, "Hf160–N178–H137": 73, "H137–N134–Hf160": 65, "N178–Hf160–N134": 65}, "imaginary_wavenumber_per_cm": 1049, "bonded_neighbours_Å": {"N134": "H140 1.02, H137 1.35, Si86 1.74, Hf160 2.47", "H137": "N178 1.26, N134 1.35, Hf160 2.26", "Hf160": "N163 2.05, N193 2.05, N208 2.10, N178 2.28, N134 2.47, H137 2.26, C164 2.76, C192 2.84", "N178": "H137 1.26, C177 1.47, C179 1.48, Hf160 2.28"}, "bader_charges_e": {"N134": -1.77, "H137": 0.47, "Hf160": 2.45, "N178": -1.23}, "gap_eV": {"r²SCAN+rVV10": 3.42, "HSE06-D3(BJ)": 3.95}, "dipole_e_Å": 0.55}, {"state": "the path's end", "is": "a minimum", "energy_eV": -0.01, "lengths_Å": {"H137–N178": 1.03, "Hf160–N134": 2.28, "N134–H137": 1.93, "Hf160–N178": 2.47}, "bonded_neighbours_Å": {"N134": "H140 1.03, Si86 1.73, Hf160 2.28", "H137": "N178 1.03", "Hf160": "N163 2.04, N193 2.05, N208 2.13, N134 2.28, N178 2.47, C164 2.76", "N178": "H137 1.03, C177 1.49, C179 1.50, Hf160 2.47"}, "bader_charges_e": {"N134": -1.83, "H137": 0.42, "Hf160": 2.46, "N178": -1.14}, "gap_eV": {"r²SCAN+rVV10": 3.35, "HSE06-D3(BJ)": 3.87}, "dipole_e_Å": 0.61}, {"state": "the surface after the step", "is": "a minimum", "lengths_Å": {"Hf160–N134": 2.07}, "stiff_vibrations_per_cm": [3349], "bonded_neighbours_Å": {"N134": "H140 1.03, Si86 1.73, Hf160 2.07", "Hf160": "N163 2.04, N208 2.05, N193 2.05, N134 2.07, C164 2.82, C192 2.84"}, "bader_charges_e": {"N134": -1.82, "Hf160": 2.42}, "gap_eV": {"r²SCAN+rVV10": 3.54, "HSE06-D3(BJ)": 4.04}, "band_edges_from_the_vacuum_eV": {"r²SCAN+rVV10": {"highest_filled": -4.27, "lowest_empty": -0.74}, "HSE06-D3(BJ)": {"highest_filled": -4.87, "lowest_empty": -0.83}}, "dipole_e_Å": 0.74}, {"state": "the leaving gas", "is": "a molecule of C₄H₁₁N", "lengths_Å": {"H137–N178": 1.02}, "bonded_neighbours_Å": {"H137": "N178 1.02", "N178": "H137 1.02, C177 1.45, C179 1.45"}, "bader_charges_e": {"H137": 0.33, "N178": -1.04}, "homo_lumo_gap_eV": {"r²SCAN+rVV10": 5.15, "HSE06-D3(BJ)": 5.58}}]}, "structures": {"about": "Positions in Å of the reacting groups and the atoms that hold them, with the vacuum along +z. The slab is periodic in its plane, so two bonded atoms may be printed a cell apart. The minima and saddles are r²SCAN+rVV10's.", "the path's start": "Si86 1.53 9.81 13.02; N134 2.06 8.95 14.41; H137 2.05 9.44 15.30; H140 1.77 7.99 14.51; Hf160 1.55 8.91 18.46; C161 -1.62 6.23 17.25; C162 -1.08 7.05 18.42; N163 0.36 7.24 18.40; C164 1.15 6.04 18.60; C165 0.79 5.20 19.82; H166 -1.38 6.71 16.30; H167 -1.20 5.22 17.24; H168 -2.71 6.13 17.32; H169 -1.55 8.04 18.40; H170 -1.40 6.60 19.36; H171 1.13 5.40 17.70; H172 2.20 6.34 18.70; H173 0.81 5.80 20.72; H174 -0.20 4.75 19.72; H175 1.50 4.38 19.93; C176 4.84 6.77 17.72; C177 3.84 7.50 16.81; N178 3.27 8.72 17.37; C179 3.97 9.93 16.95; C180 5.33 10.20 17.60; H181 5.20 5.86 17.23; H182 4.37 6.49 18.66; H183 5.70 7.40 17.96; H184 4.32 7.73 15.85; H185 3.03 6.80 16.56; H186 3.32 10.79 17.17; H187 4.10 9.92 15.86; H188 6.05 9.42 17.35; H189 5.25 10.25 18.69; H190 5.74 11.15 17.24; C191 -1.94 10.63 17.53; C192 -0.52 10.31 17.05; N193 0.54 10.62 18.01; C194 0.54 12.01 18.43; C195 1.86 12.45 19.04; H196 -2.15 10.16 18.50; H197 -2.07 11.70 17.65; H198 -2.67 10.29 16.80; H199 -0.36 10.83 16.10; H200 -0.46 9.23 16.81; H201 -0.26 12.20 19.16; H202 0.30 12.66 17.57; H203 2.66 12.47 18.28; H204 1.78 13.45 19.46; H205 2.17 11.76 19.83; C206 0.34 8.45 21.98; C207 1.22 9.56 21.39; N208 2.19 9.13 20.39; C209 3.53 8.87 20.91; C210 3.66 7.62 21.77; H211 -0.24 7.97 21.19; H212 -0.36 8.87 22.71; H213 0.93 7.69 22.48; H214 0.55 10.31 20.94; H215 1.75 10.08 22.20; H216 3.88 9.74 21.49; H217 4.20 8.77 20.05; H218 4.71 7.45 22.03; H219 3.29 6.74 21.24; H220 3.10 7.71 22.71", "the saddle": "Si86 1.49 9.80 13.13; N134 1.78 9.02 14.66; H137 2.86 9.05 15.47; H140 1.57 8.02 14.51; Hf160 1.28 9.30 17.06; C161 -2.01 6.25 16.95; C162 -1.39 7.46 17.65; N163 -0.01 7.72 17.30; C164 0.90 6.61 17.55; C165 0.84 5.99 18.94; H166 -2.03 6.38 15.87; H167 -1.47 5.33 17.16; H168 -3.04 6.12 17.30; H169 -1.98 8.35 17.43; H170 -1.49 7.30 18.74; H171 0.78 5.83 16.79; H172 1.93 6.97 17.39; H173 0.98 6.75 19.70; H174 -0.11 5.49 19.11; H175 1.63 5.23 19.04; C176 4.56 6.88 17.60; C177 4.12 7.64 16.36; N178 3.47 8.94 16.57; C179 4.38 10.10 16.66; C180 5.70 9.95 17.42; H181 4.94 5.89 17.30; H182 3.74 6.72 18.30; H183 5.35 7.39 18.15; H184 4.97 7.76 15.68; H185 3.41 7.02 15.80; H186 3.82 10.93 17.12; H187 4.63 10.43 15.65; H188 6.27 9.10 17.05; H189 5.57 9.84 18.49; H190 6.30 10.85 17.24; C191 -2.15 10.96 17.75; C192 -1.09 10.82 16.66; N193 0.29 11.09 17.08; C194 0.45 12.42 17.65; C195 1.90 12.82 17.79; H196 -1.92 10.35 18.62; H197 -2.25 12.00 18.08; H198 -3.12 10.65 17.35; H199 -1.37 11.44 15.80; H200 -1.12 9.79 16.27; H201 -0.03 12.49 18.64; H202 -0.07 13.16 17.02; H203 2.39 12.86 16.81; H204 1.99 13.82 18.24; H205 2.44 12.11 18.42; C206 0.07 9.08 20.81; C207 0.91 10.08 20.02; N208 1.87 9.52 19.07; C209 3.18 9.38 19.66; C210 3.30 8.49 20.90; H211 -0.56 8.49 20.13; H212 -0.60 9.61 21.50; H213 0.67 8.38 21.40; H214 0.21 10.73 19.50; H215 1.45 10.73 20.73; H216 3.58 10.38 19.93; H217 3.84 8.98 18.90; H218 4.35 8.41 21.19; H219 2.92 7.49 20.70; H220 2.76 8.90 21.75", "the path's end": "Si86 1.49 9.79 13.15; N134 1.80 9.04 14.68; H137 3.51 9.20 15.58; H140 1.61 8.04 14.54; Hf160 1.42 9.33 16.91; C161 -1.86 6.29 16.98; C162 -1.20 7.49 17.65; N163 0.16 7.76 17.23; C164 1.08 6.63 17.36; C165 1.18 5.99 18.74; H166 -1.92 6.42 15.90; H167 -1.33 5.36 17.18; H168 -2.88 6.17 17.37; H169 -1.80 8.38 17.46; H170 -1.25 7.33 18.74; H171 0.85 5.87 16.61; H172 2.09 6.98 17.08; H173 1.52 6.71 19.48; H174 0.21 5.59 19.06; H175 1.88 5.15 18.71; C176 4.62 7.02 17.84; C177 4.44 7.71 16.50; N178 3.86 9.07 16.54; C179 4.80 10.21 16.80; C180 6.10 9.91 17.54; H181 4.89 5.97 17.67; H182 3.71 7.05 18.44; H183 5.42 7.47 18.43; H184 5.38 7.72 15.94; H185 3.76 7.12 15.88; H186 4.26 10.98 17.34; H187 5.06 10.64 15.83; H188 6.62 9.05 17.14; H189 5.96 9.75 18.61; H190 6.76 10.78 17.42; C191 -2.09 10.97 17.70; C192 -1.05 10.82 16.59; N193 0.34 11.07 16.99; C194 0.52 12.37 17.63; C195 1.97 12.80 17.66; H196 -1.88 10.34 18.56; H197 -2.17 12.00 18.04; H198 -3.07 10.68 17.30; H199 -1.34 11.47 15.76; H200 -1.10 9.81 16.19; H201 0.12 12.36 18.65; H202 -0.07 13.12 17.08; H203 2.37 12.88 16.64; H204 2.07 13.78 18.13; H205 2.57 12.09 18.23; C206 0.38 8.87 20.76; C207 0.99 9.95 19.86; N208 2.05 9.54 18.93; C209 3.35 9.66 19.56; C210 3.59 8.87 20.85; H211 -0.09 8.10 20.16; H212 -0.39 9.32 21.39; H213 1.11 8.39 21.41; H214 0.16 10.36 19.28; H215 1.36 10.78 20.49; H216 3.58 10.72 19.79; H217 4.09 9.33 18.85; H218 4.65 8.94 21.13; H219 3.35 7.81 20.72; H220 3.01 9.25 21.69"}, "notes_on_the_results": {"doubts": ["The products apart lie below the path's end, so the surface or the molecule has rearranged, and the desorption energy is no plain binding energy."]}, "run_times": ["search for the step's paths with the learned potential PET-MAD and D3(BJ) (220 atoms): 14,823 s on 16 vCPUs (AMD EPYC).", "first guesses at the step's saddles with the learned potential PET-MAD and D3(BJ) (220 atoms): 1,215 s on 16 vCPUs (AMD EPYC).", "searches for saddles and their ends with a learned potential, and not DFT, 3 runs (220 atoms): 46 to 309 s each on one shared H100.", "turning groups about their bonds, with no energies: 5 s on 4 vCPUs (AMD EPYC).", "relaxations with a learned potential, and not DFT, 2 runs (204 to 220 atoms): 40 to 91 s each on one shared H100.", "checks of the proposed structures with the learned potential PET-MAD and D3(BJ), 2 runs (220 atoms): 156 to 986 s each on 8 vCPUs (AMD EPYC).", "r²SCAN+rVV10 relaxation in our DFT code, with the learned potential PET-MAD choosing the steps, 10 runs (159 to 220 atoms): 35 to 271 s each on 16 vCPUs (AMD EPYC, Intel Xeon).", "r²SCAN+rVV10 single point in our DFT code, with a search for lower electronic states, 13 runs (159 to 220 atoms): 53 to 318 s each on 16 vCPUs (AMD EPYC, Intel Xeon).", "r²SCAN+rVV10 relaxation of a molecule in our DFT code, with the learned potential PET-MAD choosing the steps (61 atoms): 104 s on 16 vCPUs (AMD EPYC).", "r²SCAN+rVV10 single point of a molecule in our DFT code, with a search for lower electronic states (61 atoms): 104 s on 16 vCPUs (AMD EPYC).", "r²SCAN+rVV10 search for saddles and their ends in our DFT code, with the learned potential PET-MAD choosing the steps (220 atoms): 2,328 s on 16 vCPUs (AMD EPYC).", "search for the lowest product with the learned potential PET-MAD and D3(BJ) (220 atoms): 1,275 s on 16 vCPUs (AMD EPYC).", "r²SCAN+rVV10 relaxation of a molecule in our DFT code, with the learned potential PET-MAD choosing the steps, 2 runs (16 atoms): 33 to 34 s each on 8 vCPUs (AMD EPYC).", "r²SCAN+rVV10 single point of a molecule in our DFT code, with a search for lower electronic states, 2 runs (16 atoms): 36 to 46 s each on 8 vCPUs (AMD EPYC, Intel Xeon).", "rev-vdW-DF2 single point in our DFT code, with a search for lower electronic states, 2 runs (159 to 204 atoms): 37 to 53 s each on 16 vCPUs (AMD EPYC).", "RPBE single point in our DFT code, with a search for lower electronic states, 2 runs (159 to 204 atoms): 23 to 33 s each on 16 vCPUs (AMD EPYC).", "HSE06-D3(BJ) single point in our DFT code, with a search for lower electronic states, 2 runs (159 to 204 atoms): 14 to 15 s each on one H200.", "ωB97M-V single point in our DFT code, with a search for lower electronic states, 2 runs (159 to 204 atoms): 23 to 26 s each on one H200.", "rev-vdW-DF2 single point of a molecule in our DFT code, with a search for lower electronic states (61 atoms): 47 s on 16 vCPUs (AMD EPYC).", "RPBE single point of a molecule in our DFT code, with a search for lower electronic states (61 atoms): 23 s on 16 vCPUs (AMD EPYC).", "HSE06-D3(BJ) single point of a molecule in our DFT code, with a search for lower electronic states (61 atoms): 11 s on one H200.", "ωB97M-V single point of a molecule in our DFT code, with a search for lower electronic states (61 atoms): 25 s on one H200.", "rev-vdW-DF2 single point of a molecule in our DFT code, with a search for lower electronic states (16 atoms): 74 s on 8 vCPUs (Intel Xeon).", "RPBE single point of a molecule in our DFT code, with a search for lower electronic states (16 atoms): 15 s on 8 vCPUs (AMD EPYC).", "HSE06-D3(BJ) single point of a molecule in our DFT code, with a search for lower electronic states (16 atoms): 45 s on 8 vCPUs (Intel Xeon).", "ωB97M-V single point of a molecule in our DFT code, with a search for lower electronic states (16 atoms): 126 s on 8 vCPUs (Intel Xeon).", "rev-vdW-DF2 single points on 4 structures in our DFT code, with a search for lower electronic states (220 atoms): 241 s on 16 vCPUs (AMD EPYC).", "RPBE single points on 4 structures in our DFT code, with a search for lower electronic states (220 atoms): 146 s on 16 vCPUs (AMD EPYC).", "HSE06-D3(BJ) single points on 4 structures in our DFT code, with a search for lower electronic states (220 atoms): 62 s on one H200.", "ωB97M-V single points on 4 structures in our DFT code, with a search for lower electronic states (220 atoms): 104 s on one H200.", "r²SCAN+rVV10 force constants by finite differences in our DFT code, 6 runs (61 to 220 atoms): 209 to 953 s each on 16 vCPUs (AMD EPYC).", "r²SCAN+rVV10 force constants by finite differences in our DFT code (16 atoms): 294 s on 8 vCPUs (Intel Xeon)."]}